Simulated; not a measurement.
{"formula": "V4Ga5Al", "space_group": "P4/m", "property": "orbital make-up of the electronic states", "method": {"name": "r²SCAN, with Löwdin's projections of the states", "program": "our DFT code", "known_error": "In our tests on 61 crystals, our DFT code and VASP agreed within 0.05 eV on a centre and 1 point on a share nine times in ten, but another choice of orbitals often changes a share by 10 to 60% of itself, and typically moves a centre by 0.1 eV, or by 0.3 for an early metal's d and 0.7 for a metal's p."}, "notes": ["Our DFT code projects the states on free atoms' orbitals, made orthogonal by Löwdin's method, and our own script averages over energy, so counts and shares are approximate.", "A shell's centre is the mean energy of the middle 80% of its filled states, over all its element's atoms, and its marks are the means around their 10% and 90% points. Its count includes its share of the bonds, so a formally empty shell has one too.", "Energies are from the Fermi level, and states are counted down to −17 eV. A shell may have gaps between its marks, so its centre is a mean and needn't be a level. Weight in a distant band can pull a mark far out, and the centre too.", "Densities of states are of both spins, and are converged to about 5%, except beside narrow peaks and in dips. Those at the Fermi level are averaged over about 0.1 eV, so beside a steep edge they take in its tail.", "The rest of the states lies in shells that aren't named, such as most elements' outer s, or in no orbital, as between the atoms. Most metals' empty p shells aren't projected on, so their neighbours' counts and shares take in part of that weight."], "caution": "The crystal's structure or ground state is in some doubt; see the notes after the results.", "values": {"filled_shells": {"V 3d": {"electrons_per_atom": 4.0, "centre_eV": -1.76, "lower_mark_eV": -4.3, "upper_mark_eV": -0.4}, "Ga 4s": {"electrons_per_atom": 1.0, "centre_eV": -7.2, "lower_mark_eV": -10.7, "upper_mark_eV": -2.9}, "Ga 4p": {"electrons_per_atom": 2.3, "centre_eV": -4.17, "lower_mark_eV": -8.9, "upper_mark_eV": -1.3}, "Al 3p": {"electrons_per_atom": 2.3, "centre_eV": -4.01, "lower_mark_eV": -8.5, "upper_mark_eV": -1.5}}, "states_at_the_fermi_level_per_eV_per_atom": 0.47, "mean_states_per_eV_per_atom_in_ranges_from_the_fermi_level": {"−1.5 to 0 eV": 0.59, "−0.3 to 0 eV": 0.49, "0 to 0.3 eV": 0.48, "0 to 1.5 eV": 0.75}, "shares_at_the_fermi_level_percent": {"V 3d": 79, "Ga 4p": 12, "Al 3p": 2, "Ga 4s": 2, "the rest": 5}, "states_at_the_fermi_level_per_eV_per_atom_of_its_element": {"V 3d": 0.93, "Ga 4s": 0.015, "Ga 4p": 0.12, "Al 3p": 0.11}}, "structure": {"cell": {"a": 5.972, "c": 4.026}, "sites": [["V", "4j", 0.1993, 0.3771, 0], ["Ga", "1a", 0, 0, 0], ["Ga", "4k", 0.1063, 0.6834, 0.5], ["Al", "1d", 0.5, 0.5, 0.5]], "relaxed_in": "r²SCAN", "starting_structure": "a calculated one from the Open Quantum Materials Database"}, "ground_state": {"method": "r²SCAN", "program": "our DFT code", "energy_above_hull_meV_per_atom": 64, "magnetic_order": "antiferromagnetic"}, "notes_on_the_results": {"notes": ["Within 1.5 eV of the Fermi level the density of states, per eV and atom and averaged over about 0.1 eV, is highest (1.08) at the upper end of that range. Within 1.5 eV of the Fermi level it is lowest (0.45) at +0.10 eV.", "The remaining notes are on the crystal's structure and ground state.", "Only some starts reach its moments, and DFT often gives such a metal moments that the real one lacks, so this one's may not be real."]}, "run_times": {"this_property": ["Our DFT code, r²SCAN single point with density of states (20 atoms, 225 k-points, 1,024-point k-mesh for the density of states, spin-polarised): 75 s on 16 vCPUs (Intel Xeon)."]}}